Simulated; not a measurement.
{"formula": "SrTe", "space_group": "Fm-3m", "property": "spin–orbit splittings at the band edges", "method": {"name": "r²SCAN with spin–orbit coupling", "program": "dft", "known_error": "In our tests on 11 semiconductors with no atom heavier than tellurium, r²SCAN's split-off energies were typically 5% under the measured ones (in Carrier and Wei, arXiv:cond-mat/0403409), while its gaps are usually too narrow, and its spin splittings have had only one test against measurement (Sakano et al., arXiv:1205.3005)."}, "notes": ["The bands, and so the gap, were made self-consistent with spin–orbit coupling, with no atom moved.", "The crystal has an inversion, which with time reversal keeps every level twofold, so no band's spins are split.", "The remaining notes are on the crystal's structure and ground state.", "The gap in r²SCAN+rVV10 is typically 20 to 30% too narrow, by our tests.", "With spin–orbit coupling a gap in r²SCAN+rVV10 is usually too narrow, so it needn't be nearer the real one than the gap without."], "structure": {"cell": {"a": 6.666}, "sites": [["Sr", "4a", 0, 0, 0], ["Te", "4b", 0.5, 0.5, 0.5]], "relaxed_in": "r²SCAN+rVV10", "starting_structure": "a calculated one from the Materials Project"}, "values": {"r²SCAN_gap_without_the_coupling_eV": 2.12, "r²SCAN_gap_with_the_coupling_eV": 1.85, "valence_top_at": "Γ", "conduction_bottom_at": "X", "valence_split_off_energy_eV": 0.85, "valence_spin_splitting_meV": 0, "valence_spin_splitting_coefficient_α_eV_Å": 0, "conduction_spin_splitting_meV": 0, "conduction_spin_splitting_coefficient_α_eV_Å": 0}, "measured": ["Measured: smallest direct gap 3.6 eV (optical spectroscopy)."], "ground_state": {"method": "r²SCAN+rVV10", "program": "dft", "energy_above_hull_meV_per_atom": 0, "magnetic_order": "none"}, "notes_on_the_results": {"notes": ["Without the coupling, the valence edge at Γ is a threefold level. With it, the edge there is fourfold, counting spins, and a twofold level lies 852 meV lower, which is the split-off energy.", "Without the coupling, the conduction edge isn't a threefold level that lies clear of the other bands, so it gets no split-off energy."]}, "run_times": {"this_property": ["r²SCAN single point, 2 runs (2 atoms): 1 s (8×8×8 k-mesh) and 2 s (5×5×5 k-mesh) on 4 vCPUs (AMD EPYC).", "r²SCAN single point with band energies, 3 runs (2 atoms, 5×5×5 k-mesh): from 1 s (bands at 12 k-points) to 2 s (bands at 47 k-points) on 4 vCPUs, summing to 4 s.", "r²SCAN+SOC single point with band energies (2 atoms, 5×5×5 k-mesh, with a search for the band edges): 9 s on 4 vCPUs (AMD EPYC).", "Together these used 64 vCPU-seconds."]}}